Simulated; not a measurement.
{"formula": "TiSe", "space_group": "P2_1/m", "property": "electric field gradients and quadrupole couplings", "method": {"name": "r²SCAN+rVV10", "program": "dft", "known_error": "In our tests on 74 crystals, 83 quadrupole couplings of various elements lay typically 10% from the measured ones, and within 25% four times in five, though small ones can be far off."}, "notes": ["The gradients are for atoms at rest. Vzz is the tensor's principal value of largest size. A coupling is the size of eQVzz/h, for the isotope's tabulated quadrupole moment Q (Stone, IAEA, INDC(NDS)-0833, 2021)."], "caution": "Some of these results are doubtful; see the notes after them.", "structure": {"cell": {"a": 3.392, "b": 3.387, "c": 6.427, "beta": 90.53}, "sites": [["Ti", "2e", 0.2416, 0.25, 0.1303], ["Se", "2e", 0.2537, 0.25, 0.7157]], "relaxed_in": "r²SCAN+rVV10", "starting_structure": "a calculated one from the Alexandria database"}, "values": {"sites": {"Ti": {"Vzz_1e21_V_per_m2": 0.94, "asymmetry": 0.04, "Vzz_axis": "along c (towards a neighbouring Se)", "isotope": "49Ti", "quadrupole_coupling_size_MHz": 5.62, "highest_NQR_line_MHz": 1.2}, "Se": {"Vzz_1e21_V_per_m2": 6.42, "asymmetry": 0.01}}}, "ground_state": {"method": "r²SCAN+rVV10", "program": "dft", "energy_above_hull_meV_per_atom": 73, "magnetic_order": "none"}, "notes_on_the_results": {"notes": ["At Se, a coarser mesh of k-points may change the gradient by up to a quarter, or by 0.04 × 10²¹ V/m² where it is small.", "The remaining notes are on the crystal's structure and ground state.", "The crystal lies 73 meV per atom above another structure of this formula, one built by analogy with a form of TiS, in space group P-6m2.", "Another structure of this formula, a measured one (COD 1538229) in space group Pnma, lies 54 meV per atom below the crystal."]}, "run_times": {"this_property": ["r²SCAN+rVV10 single point with electric field gradients, 2 runs (4 atoms): 20 s (5,202 k-points) and 38 s (13,464 k-points) on 16 vCPUs (AMD EPYC)."]}}